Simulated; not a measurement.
{"formula": "C3H6NNaO4", "space_group": "P2_1/c", "property": "spin–orbit splittings at the band edges", "method": {"name": "r²SCAN with spin–orbit coupling", "program": "dft", "known_error": "In our tests on 11 semiconductors with no atom heavier than tellurium, r²SCAN's split-off energies were typically 5% under the measured ones (in Carrier and Wei, arXiv:cond-mat/0403409), while its gaps are usually too narrow, and its spin splittings have had only one test against measurement (Sakano et al., arXiv:1205.3005)."}, "notes": ["The bands, and so the gap, were made self-consistent with spin–orbit coupling, with no atom moved.", "The crystal has an inversion, which with time reversal keeps every level twofold, so no band's spins are split.", "Coordinates of k are in the reciprocal axes of the conventional cell.", "The remaining notes are on the crystal's structure and ground state.", "The gap in r²SCAN+rVV10 is typically 20 to 30% too narrow, by our tests."], "values": {"r²SCAN_gap_without_the_coupling_eV": 3.9, "r²SCAN_gap_with_the_coupling_eV": 3.9, "valence_top_at": "zone-boundary point k = (0.5, 0, 0)", "conduction_bottom_at": "near k = (0.29, 0, 0.25)", "valence_spin_splitting_meV": 0, "valence_spin_splitting_coefficient_α_eV_Å": 0, "conduction_spin_splitting_meV": 0, "conduction_spin_splitting_coefficient_α_eV_Å": 0}, "structure": {"cell": {"a": 13.457, "b": 6.081, "c": 6.346, "beta": 102.04}, "sites": [["Na", "4e", 0.1235, 0.1104, 0.111], ["C", "4e", 0.2123, 0.6225, 0.033], ["C", "4e", 0.3048, 0.7355, 0.5451], ["C", "4e", 0.4065, 0.6612, 0.0649], ["O", "4e", 0.0312, 0.0914, 0.7542], ["O", "4e", 0.1312, 0.713, 0.0601], ["O", "4e", 0.2201, 0.0789, 0.4927], ["O", "4e", 0.3635, 0.1106, 0.0369], ["N", "4e", 0.2832, 0.5299, 0.5325], ["H", "4e", 0.0285, 0.6364, 0.8544], ["H", "4e", 0.0641, -0.0258, 0.6862], ["H", "4e", 0.3272, 0.2532, 0.0209], ["H", "4e", 0.4075, 0.5564, 0.9255], ["H", "4e", 0.4226, 0.5553, 0.2072], ["H", "4e", 0.4663, 0.7163, 0.5773]], "relaxed_in": "r²SCAN+rVV10", "starting_structure": "a measured one from the Crystallography Open Database"}, "ground_state": {"method": "r²SCAN+rVV10", "program": "dft", "energy_above_hull_meV_per_atom": 218, "magnetic_order": "none"}, "notes_on_the_results": {"notes": ["Without the coupling, neither edge is a threefold level that lies clear of the other bands, so no split-off energy is given.", "The remaining notes are on the crystal's structure and ground state.", "Its volume ends 7% smaller than in the measured structure from which it began. The calculation leaves out thermal and zero-point expansion."]}, "run_times": {"this_property": ["r²SCAN single point, 2 runs (60 atoms): 8 s (24 k-points) and 33 s (72 k-points) on 16 vCPUs (Intel Xeon).", "r²SCAN single point with band energies, 3 runs (60 atoms, 24 k-points): from 10 s (bands at 11 k-points) to 21 s (bands at 56 k-points) on 16 vCPUs, summing to 50 s.", "r²SCAN+SOC single point with band energies (60 atoms, 24 k-points, with a search for the band edges): 38 min on 16 vCPUs (AMD EPYC).", "Together these used 10 vCPU-hours."]}}